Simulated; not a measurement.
{"formula": "ScCo6Ge6", "space_group": "P-62m", "property": "surface energy and work function", "of": {"face": "(0 0 0 1)", "terminations": ["2 Ge, with Ge at 1.23 Å beneath it as cut", "Ge, with 3 Co at 0.70 Å beneath it as cut"]}, "method": {"name": "r²SCAN on a slab", "program": "dft"}, "notes": ["The cut breaks 27.7 Co–Ge (2.41 Å) and 4.6 Ge–Ge (2.45 Å) bonds per nm², for the two new faces together.", "The slab's two sides differ, so its energy and stress are their means, and any pair of numbers is in the order of the terminations.", "The slab is bare and stoichiometric. A learned potential (PET-OMat) chose its cut and starting positions, from which r²SCAN relaxed it, with its middle held.", "The remaining notes are on the crystal's structure and ground state.", "r²SCAN puts the magnetic metals Cr, Fe and Co too low in energy beside many of their compounds, so one that has been made can seem unstable, most of all where that element is among its competing phases."], "caution": "Some of these results are doubtful; see the notes after them.", "structure": {"cell": {"a": 5.004, "c": 7.693}, "sites": [["Sc", "1a", 0, 0, 0], ["Co", "6i", 0.4746, 0, 0.2495], ["Ge", "2c", "1/3", "2/3", 0], ["Ge", "2d", "1/3", "2/3", 0.5], ["Ge", "2e", 0, 0, 0.3407]], "relaxed_in": "r²SCAN", "starting_structure": "a calculated one from the Materials Project", "slab": {"atoms": 52, "thickness_A": 15.4, "surface_cell": {"a": 5.0, "b": 8.67, "gamma": 90.0}}}, "values": {"mean_surface_energy_J_per_m2": null, "work_function_eV": null}, "ground_state": {"method": "r²SCAN", "program": "dft", "energy_above_hull_meV_per_atom": 31, "magnetic_order": "antiferromagnetic"}, "notes_on_the_results": {"notes": ["The slab, or the cell that it's set against, may not have kept the crystal's state of spins and orbitals. So its figures are unreliable, and none is given as a value.", "The remaining notes are on the crystal's structure and ground state.", "The crystal's relaxation began in space group P6/mmm with 13 atoms in the primitive cell, and didn't keep that symmetry.", "DFT often gives a metal weak moments that the real one lacks, so this one's may not be real."], "on_the_method": {"known_error": "None applies, since it gives no value."}}, "run_times": {"this_property": ["The learned potential PET-OMat, first guess at the structure, which DFT may not use (26 atoms): 9 s on 4 vCPUs (AMD EPYC).", "The learned potential PET-OMat, screening and relaxations of candidate slabs, 3 runs (at most 96 atoms): from 54 s (1 face) to 3.0 min (6 faces) on 16 vCPUs (AMD EPYC), summing to 5.3 min.", "r²SCAN relaxation in a fixed cell, 5 runs (spin-polarised, cell with vacuum): from 7.2 min (52 atoms, 40 k-points, 9 steps) to 18 min (52 atoms, 40 k-points, 7 steps) on 16 vCPUs (AMD EPYC), summing to 68 min.", "r²SCAN single point, 8 runs (spin-polarised): from 4.6 min (52 atoms, 77 k-points, cell with vacuum) to 20 min (78 atoms, 36 k-points, cell with vacuum) on 16 vCPUs (AMD EPYC), summing to 83 min.", "Together these used 42 vCPU-hours.", "These runs were for 5 cuts of its faces together."]}}